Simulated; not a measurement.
{"formula": "LaPtCuGe2", "space_group": "I-4m2", "property": "Bader charges", "method": {"name": "r²SCAN, with Bader's analysis of the density", "program": "our DFT code", "known_error": "In our tests on over 100 crystals, our DFT code's and VASP's mean charges of an element differed by 0.01 e in the median, and by about 0.3 e at most, in perchlorates, where our DFT code's match a calculation with all the electrons."}, "notes": ["A Bader charge is not an oxidation state: in a salt it's usually smaller, and in an alloy it also counts how the atoms share the space.", "Our own script averages the atoms' charges, and gives any maximum of the density on a bond between two like atoms of a non-metal or metalloid to those atoms.", "Electrons between the atoms, as in an electride, count as an atom's unless the density has a maximum there.", "The values leave out spin–orbit coupling."], "values": {"mean_charges_e": {"La": 1.59, "Pt": -1.08, "Cu": -0.03, "Ge": -0.24}, "mean_basin_volumes_Å3": {"La": 21.4, "Pt": 22.5, "Cu": 14.2, "Ge": 18.2}}, "structure": {"cell": {"a": 4.302, "c": 10.22}, "sites": [["La", "2a", 0, 0, 0], ["Pt", "2c", 0, 0.5, 0.25], ["Cu", "2d", 0, 0.5, 0.75], ["Ge", "4e", 0, 0, 0.375]], "relaxed_in": "r²SCAN", "starting_structure": "a calculated one from the Alexandria database"}, "ground_state": {"method": "r²SCAN", "program": "our DFT code", "energy_above_hull_meV_per_atom": 37, "magnetic_order": "none"}, "run_times": {"this_property": ["Our DFT code, r²SCAN single point with Bader charges (5 atoms, 972 k-points): 36 s on 4 vCPUs (Intel Xeon)."]}}